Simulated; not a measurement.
{"step": "H in the O vacancy + H on a nearby anion → the vacancy + H₂, in a cell of charge +2", "site": "a vacancy of O", "place": "1.6 Å into the amorphous InGaZnO₄ from interface 2, amorphous InGaZnO₄ over amorphous Al₂O₃", "stack": "amorphous Al₂O₃ on amorphous InGaZnO₄", "series": ["the reactions of one O vacancy (at O109, a vacancy of O) in a stack of amorphous Al₂O₃ on amorphous InGaZnO₄, by the reagent", "the step H in the O vacancy + H on a nearby anion → the vacancy + H₂, in a cell of charge +2, at the O vacancy of amorphous InGaZnO₄ in a stack of amorphous Al₂O₃ on amorphous InGaZnO₄, by its depth at interface 2, amorphous InGaZnO₄ over amorphous Al₂O₃", "H in the O vacancy + H on a nearby anion → the vacancy + H₂, in a cell of charge +2, at the vacancy that O109 leaves in a stack of amorphous Al₂O₃ on amorphous InGa₃Zn₂O₈, and in stacks made from the same glass, by the channel's share of In among In and Ga"], "model": "The clean cell has 270 atoms and is 11.0 × 11.0 Å in the plane. It repeats 14 Å of amorphous InGaZnO₄ and 11 Å of amorphous Al₂O₃, with no vacuum. The periodic stack has 14 Å of amorphous InGaZnO₄ and 11 Å of amorphous Al₂O₃, with two abrupt interfaces and no hydrogen. Both glasses were melted and quenched together, with walls to keep their cations from mixing, on the learned potential NEP89, and then annealed on the learned potential PET-MAD, while a restraint kept the layers from polarising along the normal. This one was chosen from 8 that r²SCAN relaxed, by their energies, gaps, built-in fields and odd coordinations. r²SCAN aged it by keeping whichever of 630 local disturbances lowered it, and relaxed its atoms and its period at a fixed area. The disorder of so small a cell leaves a built-in field of about 0.4 V/nm in the amorphous InGaZnO₄, in r²SCAN. It is one model of many possible local structures.", "method": "Plane-wave PAW DFT in our DFT code, with waves that fade out about a cutoff of 510 eV and end at 561, the one k-point (¼, ¼, ¼) and 0.01 eV of Gaussian smearing. A model of springs sketched routes for this step, with its possible partners and the sides from which they meet. A learned potential followed those, and proposed 4 routes. The meta-GGA r²SCAN took a single point at each one's top, and relaxed the ends of each, with all atoms free in a fixed lattice. It ran a climbing-image nudged elastic band of five inner images on 3 of them, and the one with about the lowest top is given, with a preference for the named bonds and for low ends. The screened hybrid HSE06 then relaxed that route's ends and band again. The values in the double range-separated hybrid HISS are single points on HSE06's structures. A charge's periodic images are removed by this study's own solution of Komsa and Pasquarello's model for layered dielectrics. A band edge is the bulk's in the same functional, lined up by the potential in its layer. Every functional's start, top and end were solved with a search for lower electronic states. This is one step at one site of one model, and another mechanism can be lower. The energies have no vibrations, tunnelling or temperature.", "known_errors": "Against 10 measured activation energies of H₂'s reaction with dangling bonds and of the H's loss, with zero-point terms, HSE06 was 0.35 eV off on average (16% of their size). That missed our marks, but beat predicting no change between like cases. The others' mean misses were: HISS 0.36 eV (17%), r²SCAN 0.39 eV (18%). At the Si and Ge of a channel, its barriers counted from H₂ in the gas were on average 0.33 eV too low (21%), and its energies to free an H atom 0.48 eV too high (18%). Some of the measured barriers count from H₂ dissolved in the oxide, which could move that first error by 0.1 eV (6%) either way. Those are all in Si, SiGe, SiC or SiO₂, and no other material's, passivant's or step's energy was checked. In 162 cases drawn at random, a wider search from another seed found a top over 0.1 eV lower in r²SCAN for 11, by up to 1.05 eV (65% of its barrier). In 124 cases, VASP's r²SCAN barrier on the same structures differed by 0.01 eV on average (0.9%).", "notes": ["In r²SCAN the program warned that an end may lie above its minimum, which would make the barrier from it too low.", "In r²SCAN another route's start, with the reactants placed otherwise, lies 0.45 eV under this one's, so the barrier from there is that much higher.", "In r²SCAN another route's end, with the products placed otherwise, lies 0.36 eV under this one's, so the barrier from there is that much higher.", "The two paths differ in whether Zn52–O126, O97–Al187 and Zn52–O265 change, so some of the functionals' spread may come from that."], "conventions": "The reaction energy is the end's less the start's. Each is this route's own local minimum, with the reactants or the products side by side, and their lowest form can lie well under it. Atoms keep their numbers in the clean stack, but for added ones and the site's own H, which follow those, and z runs across the layers. Each near atom is given in one periodic image, so a bond may cross the cell's edge. An IAO charge is an atom's charge in our DFT code's intrinsic atomic orbitals. This thin cell's gap is wider than the bulk's, so it can hold a carrier on atoms that it would leave in a thick layer.", "bonds_in_HSE06": {"broken": ["Zn49–H271", "Zn52–O126", "O97–Al187", "Al165–O222", "O209–H272"], "formed": ["Zn49–O126", "Zn52–O265", "Al170–O222", "H271–H272"]}, "barrier_eV": {"HSE06": 1.27, "HISS": 1.45, "r²SCAN": 1.12}, "reverse_barrier_eV": {"HSE06": 0.22, "HISS": 0.31}, "reaction_energy_eV": {"HSE06": 1.04, "HISS": 1.13, "r²SCAN": 1.04}, "agreement_of_the_functionals": {"spread_of_the_barrier": "0.33 eV, or 26% of HSE06's barrier", "all_give_the_reaction_energy_one_sign": true}, "paths": {"HSE06": {"distance_along_it_angstrom": [0.0, 0.79, 1.49, 2.17, 2.87, 3.32, 3.88], "uncorrected_energy_eV": [0.0, 0.09, 0.27, 0.59, 1.36, 1.21, 1.15], "lengths_angstrom": {"In32–H271": [2.66, 2.72, 2.72, 2.66, 2.58, 2.57, 2.6], "In35–H271": [2.43, 2.5, 2.6, 2.71, 2.91, 2.78, 2.68], "Zn49–O126": [2.99, 2.72, 2.35, 2.13, 2.04, 2.03, 2.01], "Zn49–H271": [1.63, 1.63, 1.68, 1.81, 2.22, 2.38, 2.77], "Zn52–O126": [2.0, 2.02, 2.2, 2.66, 2.85, 2.91, 3.0], "Zn52–O265": [2.87, 2.81, 2.55, 2.22, 2.17, 2.15, 2.13], "Zn55–H271": [1.96, 1.89, 1.85, 1.82, 1.93, 2.05, 2.13], "O97–Al187": [2.03, 2.3, 2.4, 2.44, 2.45, 2.46, 2.5], "Al165–O222": [2.08, 2.38, 2.6, 2.65, 2.66, 2.66, 2.68], "Al170–O222": [2.73, 2.49, 2.27, 2.18, 2.15, 2.15, 2.13], "O209–H272": [0.97, 0.97, 0.97, 0.98, 1.39, 1.83, 2.08], "H271–H272": [2.39, 2.27, 2.0, 1.62, 0.91, 0.77, 0.76]}}, "r²SCAN": {"distance_along_it_angstrom": [0.0, 0.68, 1.43, 2.03, 2.72, 3.59, 4.15], "uncorrected_energy_eV": [0.0, 0.07, 0.19, 0.41, 1.18, 1.03, 1.07], "lengths_angstrom": {"In35–H271": [2.45, 2.49, 2.59, 2.72, 2.92, 2.68, 2.67], "Zn49–O126": [3.03, 2.85, 2.53, 2.26, 2.15, 2.11, 2.11], "Zn49–H271": [1.62, 1.63, 1.65, 1.77, 2.18, 2.71, 2.7], "Zn55–H271": [1.91, 1.85, 1.81, 1.78, 1.91, 2.1, 2.11], "Al165–O222": [2.09, 2.34, 2.64, 2.71, 2.71, 2.71, 2.57], "Al170–O222": [2.72, 2.51, 2.23, 2.13, 2.11, 2.1, 2.15], "O209–H272": [0.98, 0.98, 0.97, 0.98, 1.43, 2.09, 2.08], "H271–H272": [2.4, 2.32, 2.07, 1.63, 0.89, 0.76, 0.76]}}}, "hydrogen's_vibrations_in_r²SCAN": {"moving_atoms_with_all_others_held": ["H271", "H272"], "harmonic_modes_per_cm": {"start": [676, 735, 823, 1027, 1554, 3412], "top": [123, 556, 752, 1209, 1293, 2223], "end": [316, 458, 509, 650, 807, 4062]}, "note": "The top's unstable mode needs atoms that are held here, so it isn't among these, and the top's zero-point term keeps a mode too many.", "zero_point_energy_to_add_eV": {"barrier": {"H": -0.128, "D": -0.091}, "reverse_barrier": {"H": -0.04, "D": -0.028}, "reaction_energy": {"H": -0.088, "D": -0.062}}}, "rates": {"about": "Estimates as (kT/h) exp(−barrier/kT), with any zero-point term above, and with no entropy or tunnelling. They are for atoms that already lie as at that end, so the supply of a reactant isn't in them. A barrier under 0.15 eV has none, nor has a path with no top between its ends, or an end that is held or that lies over a dip. The isotope ratio is from the harmonic partition functions of the modes above. An error of 0.1 eV is a factor of 18 at 125 °C, and of 6 at 400 °C.", "forward at 125 °C": {"log10_per_second": {"HSE06": -1.5, "HISS": -3.8, "r²SCAN": 0.4}, "spread_in_decades": 4.2, "rate_over_that_with_D_for_every_moving_H": 2.4}, "forward at 400 °C": {"log10_per_second": {"HSE06": 4.6, "HISS": 3.2, "r²SCAN": 5.7}, "spread_in_decades": 2.5, "rate_over_that_with_D_for_every_moving_H": 1.6}, "reverse at 125 °C": {"log10_per_second": {"HSE06": 10.6, "HISS": 9.5}, "spread_in_decades": 1.1, "rate_over_that_with_D_for_every_moving_H": 1.6}, "reverse at 400 °C": {"log10_per_second": {"HSE06": 11.8, "HISS": 11.1}, "spread_in_decades": 0.7, "rate_over_that_with_D_for_every_moving_H": 1.4}}, "electrons_in_HSE06": {"gap of amorphous InGaZnO₄, eV": 2.62, "start": {"iao_charges": {"H271": -0.47, "H272": 0.39, "Zn49": 1.48, "Zn55": 1.52, "In35": 1.16, "In32": 1.23, "O209": -0.74}}, "top": {"iao_charges": {"H271": -0.28, "H272": 0.2, "Zn49": 1.52, "Zn55": 1.53, "In35": 1.19, "In32": 1.23, "O209": -0.81}}, "end": {"iao_charges": {"H271": -0.02, "H272": 0.06, "Zn49": 1.53, "Zn55": 1.54, "In35": 1.19, "In32": 1.23, "O209": -0.87}}}, "ends_in_HSE06": {"start": [{"atom": "H271", "bonds_angstrom": {"Zn49": 1.626}}, {"atom": "H272", "bonds_angstrom": {"O209": 0.975}}, {"atom": "Zn49", "bonds_angstrom": {"H271": 1.626, "O63": 1.958, "O94": 2.007, "O80": 2.295}, "bond_angles_degrees": [75.6, 93.2, 104.1, 107.8, 120.5, 131.4]}, {"atom": "Zn55", "bonds_angstrom": {"O116": 1.936, "O136": 1.984, "O120": 1.992, "O65": 2.198}, "bond_angles_degrees": [78.0, 95.3, 98.8, 102.7, 117.7, 160.9]}, {"atom": "In35", "bonds_angstrom": {"O231": 2.042, "O126": 2.061, "O256": 2.132, "O65": 2.228, "O91": 2.312}}, {"atom": "In32", "bonds_angstrom": {"O257": 2.06, "O256": 2.096, "O80": 2.108, "O135": 2.136, "O209": 2.377}}, {"atom": "O209", "bonds_angstrom": {"H272": 0.975, "Al166": 1.855, "Al148": 2.116, "In32": 2.377}, "bond_angles_degrees": [94.0, 97.0, 103.7, 106.1, 112.5, 142.4]}], "end": [{"atom": "H271", "bonds_angstrom": {"H272": 0.76}}, {"atom": "H272", "bonds_angstrom": {"H271": 0.76}}, {"atom": "Zn49", "bonds_angstrom": {"O63": 1.984, "O126": 2.014, "O94": 2.015, "O80": 2.067}, "bond_angles_degrees": [78.1, 89.3, 102.5, 108.2, 135.0, 139.1]}, {"atom": "Zn55", "bonds_angstrom": {"O116": 1.895, "O136": 1.935, "O120": 1.941}, "bond_angles_degrees": [98.8, 104.6, 127.9]}, {"atom": "In35", "bonds_angstrom": {"O231": 2.027, "O126": 2.051, "O256": 2.126, "O91": 2.275, "O65": 2.278}}, {"atom": "In32", "bonds_angstrom": {"O257": 2.046, "O209": 2.135, "O256": 2.144, "O80": 2.15, "O135": 2.184}}, {"atom": "O209", "bonds_angstrom": {"Al166": 1.761, "Al148": 1.871, "In32": 2.135}, "bond_angles_degrees": [104.7, 108.8, 146.3]}]}, "near_atoms_in_HSE06_angstrom": {"start": {"H272": [-0.27, 0.08, -0.87], "H271": [-0.16, 0.6, 1.46], "O209": [-0.32, -0.89, -0.96], "In32": [0.27, -2.0, 1.06], "Al148": [-2.42, -0.95, -0.67], "Zn55": [0.32, 2.32, 0.66], "O80": [-1.81, -1.7, 0.88], "O208": [2.17, -0.12, -1.47], "Zn49": [-1.75, 0.43, 1.73], "Al166": [1.01, -1.3, -2.18], "O120": [-1.1, 2.05, -0.71], "O94": [-3.06, 0.53, 0.21], "O136": [1.88, 2.51, -0.56], "O135": [2.35, -2.18, 0.58], "O108": [0.55, 1.56, -2.94], "O65": [2.01, 1.93, 2.01], "O256": [0.99, -1.45, 2.95], "O197": [-2.55, -0.52, -2.4], "Al173": [-0.83, 2.49, -2.38], "O126": [-0.42, 1.93, 3.96], "In35": [1.09, 0.6, 3.54], "O139": [0.3, -1.09, -3.73], "Al155": [-2.86, 2.35, -0.22], "O73": [1.7, -2.84, -2.03], "O116": [-0.28, 3.91, 1.59], "O257": [0.55, -4.03, 1.25], "O88": [-2.85, 2.54, 1.65], "O63": [-2.78, 0.31, 3.39], "Ga16": [-0.42, 3.66, 3.39], "Ga5": [2.42, -4.1, 1.03], "Al143": [2.43, 4.35, -0.69], "O91": [-0.17, -0.51, 5.13], "O231": [2.94, 0.09, 4.25], "Ga15": [-3.83, 1.92, 3.07], "Zn52": [-1.64, 0.73, 4.98], "O222": [-4.53, -3.41, -2.59], "Al170": [-3.2, -5.48, -1.39], "Al187": [5.32, 3.28, -1.88], "O265": [-3.56, -1.3, 5.65], "O97": [-4.98, 5.15, -1.51], "Al165": [-5.45, -5.14, -3.29]}, "top, those over 0.1 Å from the start": {"H272": [0.0, 0.0, 0.0], "H271": [0.14, 0.48, 0.75], "O209": [-0.33, -1.05, -0.85], "Al148": [-2.24, -0.81, -0.6], "Zn55": [0.35, 2.4, 0.55], "O80": [-1.77, -1.47, 1.11], "Zn49": [-1.76, 0.57, 1.88], "Al166": [0.94, -1.35, -2.09], "O120": [-1.15, 2.35, -0.71], "O94": [-2.94, 0.69, 0.26], "O197": [-2.47, -0.45, -2.35], "O126": [-0.6, 1.69, 3.14], "Al155": [-2.88, 2.55, -0.22], "O116": [-0.26, 3.97, 1.48], "O88": [-2.95, 2.74, 1.67], "O63": [-2.99, 0.35, 3.43], "Ga16": [-0.56, 3.57, 3.21], "O91": [-0.25, -0.45, 5.08], "Ga15": [-3.92, 2.02, 3.05], "Zn52": [-2.03, 0.27, 5.15], "O222": [-4.15, -3.33, -2.34], "Al170": [-3.31, -5.1, -1.45], "Al187": [5.17, 3.01, -1.96], "O97": [-5.03, 5.3, -1.62], "Al165": [-5.53, -5.37, -3.35]}, "end, those over 0.1 Å from the start": {"H272": [0.34, 0.29, 0.27], "H271": [0.75, 0.5, 0.87], "O209": [-0.4, -1.26, -0.9], "In32": [0.28, -2.05, 0.97], "Al148": [-2.19, -0.82, -0.61], "Zn55": [0.37, 2.57, 0.52], "O80": [-1.76, -1.39, 1.17], "O208": [2.13, -0.22, -1.45], "Zn49": [-1.82, 0.54, 1.9], "Al166": [0.9, -1.42, -2.08], "O120": [-1.13, 2.31, -0.69], "O94": [-2.95, 0.7, 0.24], "O135": [2.42, -2.25, 0.57], "O197": [-2.47, -0.44, -2.35], "O126": [-0.59, 1.69, 3.02], "Al155": [-2.88, 2.55, -0.22], "O73": [1.81, -2.87, -2.09], "O116": [-0.3, 4.05, 1.49], "O88": [-2.96, 2.75, 1.67], "O63": [-3.03, 0.37, 3.47], "Ga16": [-0.58, 3.57, 3.2], "O91": [-0.27, -0.43, 5.07], "Ga15": [-3.94, 2.03, 3.04], "Zn52": [-2.07, 0.24, 5.18], "O222": [-4.13, -3.34, -2.34], "Al170": [-3.31, -5.09, -1.45], "Al187": [5.16, 2.98, -1.96], "O97": [-5.03, 5.31, -1.62], "Al165": [-5.53, -5.39, -3.36]}}, "other_routes_in_r²SCAN": ["Its top lies 0.13 eV over the given one's.", "Its top lies 0.19 eV over the given one's."], "run_times": ["r²SCAN relaxation in our DFT code (270 atoms): 71 s on 16 vCPUs (AMD EPYC).", "r²SCAN single point with a search for lower states in our DFT code, 4 runs (270 to 271 atoms): 127 to 187 s each on 16 vCPUs (AMD EPYC, Intel Xeon).", "sketches of the reaction's routes from a model of springs: 5 s on 2 vCPUs (AMD EPYC).", "searches for saddles and their ends with a learned potential, and not DFT (271 atoms): 37 s on one shared H100.", "r²SCAN single point in our DFT code, 4 runs (271 atoms): 40 to 94 s each on 16 vCPUs (AMD EPYC, Intel Xeon).", "r²SCAN relaxation of a reaction's end in our DFT code, 8 runs (271 atoms): 146 to 277 s each on 16 vCPUs (Intel Xeon).", "r²SCAN elastic band in our DFT code, 3 runs (271 atoms): 1,568 to 2,737 s each on 16 vCPUs (AMD EPYC, Intel Xeon).", "HSE06 relaxation in our DFT code (270 atoms): 19 s on one H200.", "HSE06 single point with a search for lower states in our DFT code, 4 runs (270 to 271 atoms): 35 to 36 s each on one H200.", "HSE06 relaxation of a reaction's end in our DFT code, 2 runs (271 atoms): 20 to 22 s each on one H200.", "HSE06 elastic band in our DFT code (271 atoms): 90 s on one H200.", "HISS single point with a search for lower states in our DFT code, 3 runs (271 atoms): 49 to 55 s each on one H200.", "HISS single point with a search for lower states in our DFT code (270 atoms): 63 s on one H100.", "r²SCAN displacements of hydrogen in our DFT code, 3 runs (271 atoms): 263 to 591 s each on 16 vCPUs (AMD EPYC, Intel Xeon)."]}